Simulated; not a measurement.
{"formula": "BaMn2O4", "space_group": "P2_1/m", "property": "Bader charges", "method": {"name": "r²SCAN+U (U = 1.7 eV on Mn), with Bader's analysis of the density", "program": "our DFT code", "known_error": "In our tests on over 100 crystals, our DFT code's and VASP's mean charges of an element differed by 0.01 e in the median, and by about 0.3 e at most, in perchlorates, where our DFT code's match a calculation with all the electrons."}, "notes": ["Sites are numbered by element in the order of the structure's list, and are given only where an element's atoms differ by 0.05 e or more.", "A Bader charge is not an oxidation state: in a salt it's usually smaller, and in an alloy it also counts how the atoms share the space.", "Our own script averages the atoms' charges, and gives any maximum of the density on a bond between two like atoms of a non-metal or metalloid to those atoms.", "The remaining notes are on the crystal's structure and ground state.", "In our tests on oxides, the gap in r²SCAN with a U missed measured ones by 0.5 eV on average, and was about as often too wide as too narrow.", "r²SCAN+U can choose the wrong magnetic order, or give one to a crystal that really has none."], "structure": {"cell": {"a": 5.696, "b": 4.641, "c": 7.52, "beta": 100.88}, "sites": [["Ba", "2e", 0.2264, 0.25, 0.4091], ["Mn", "2e", 0.3484, 0.25, 0.8843], ["Mn", "2e", 0.8456, 0.25, 0.8951], ["O", "2e", 0.0442, 0.25, 0.7098], ["O", "2e", 0.1433, 0.25, 0.0625], ["O", "2e", 0.5601, 0.25, 0.7085], ["O", "2e", 0.6379, 0.25, 0.0652]], "relaxed_in": "r²SCAN+U (U = 1.7 eV on Mn)", "starting_structure": "a calculated one from the Open Quantum Materials Database"}, "values": {"mean_charges_e": {"Ba": 1.59, "Mn": 1.78, "O": -1.28}, "charges_of_unlike_sites_e": {"O1": -1.31, "O2": -1.28, "O3": -1.31, "O4": -1.24}, "mean_basin_volumes_Å3": {"Ba": 25.2, "Mn": 8.2, "O": 14.0}}, "ground_state": {"method": "r²SCAN+U", "program": "our DFT code", "energy_above_hull_meV_per_atom": 11, "magnetic_order": "antiferromagnetic"}, "notes_on_the_results": {"notes": ["The remaining notes are on the crystal's structure and ground state.", "Only estimates put some other structures of this formula higher, so one may still be lower. They rest partly on a stored DFT result in our DFT code's r²SCAN+U+rVV10, shifted by a fit to the scale of our DFT code's r²SCAN+U, and partly on structures that a learned potential relaxed, and DFT didn't."]}, "run_times": {"this_property": ["Our DFT code, r²SCAN+U single point with Bader charges (28 atoms, 112 k-points, spin-polarised): 59 s on 16 vCPUs (AMD EPYC)."]}}